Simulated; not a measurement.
{"formula": "(NH4)2NaFeF6", "space_group": "Fm-3m", "property": "magnetic ordering temperature, exchange couplings and magnons", "method": {"name": "r²SCAN+U (U = 2.5 eV on Fe) fit to collinear orders' energies, with a classical Monte Carlo", "program": "The DFT code and UppASD 6.0.2", "known_error": "On oxides and fluorides with a U it was mostly too low, and came within a quarter of the measured ordering temperature for 7 of 9 in our first test but only 1 of 11 in a second, where it gave 0.1 to 2 times the measured one, and it was far too high for a ferromagnetic iodide."}, "notes": ["These values belong to the calculated collinear order, which may well not be the real one, and another order would have others.", "The couplings are from the energies of collinear orders, with the relaxed crystal held. 4 runs were made, in cells of up to 36 atoms. The k-meshes have 32 to 36 points.", "They are fitted to E = −Σ J e·e over pairs of unit vectors, so a positive J favours parallel spins. There are 2 couplings, out to 8.5 Å, which take in those of longer bonds. They have as many terms as there are energies, so nothing tests the fit.", "The model leaves out anisotropy, which can hold a collinear order against a small gain.", "The Curie–Weiss temperature is much rougher than an ordering temperature, and can have the wrong sign where couplings compete.", "A coupling's neighbours are the number of such pairs that an atom of its first site has, on average.", "With the same couplings, quantum spins S would have mean-field and Curie–Weiss temperatures (S + 1)/S times as large as these classical ones.", "With a U the couplings and magnons may still be too strong. Classical spins order too low, which can hide that in the temperature.", "The remaining notes are on the crystal's structure and ground state.", "In our tests on five chlorides and bromides, the gap in r²SCAN with a U was up to 1.5 eV too narrow. We have tested no fluoride, whose gap may be several eV too narrow.", "r²SCAN+U can choose the wrong magnetic order, or give one to a crystal that really has none."], "caution": "Some of these results are doubtful; see the notes after them.", "values": {"neel_temperature_K": null, "mean_field_temperature_K": null, "curie_weiss_temperature_K": -3.7, "model_keeps_the_order": false, "magnon_bandwidth_meV": null, "mean_spins_with_what_they_induce_μB": {"Fe": 5.0}, "chief_couplings": [{"pair": "Fe–Fe", "distance_Å": 6.03, "neighbours": 12, "spins": "67% opposed", "J_meV": -0.08}, {"pair": "Fe–Fe", "distance_Å": 8.53, "neighbours": 6, "spins": "parallel", "J_meV": 0.0}]}, "structure": {"cell": {"a": 8.525}, "sites": [["Na", "4a", 0, 0, 0], ["Fe", "4b", 0.5, 0.5, 0.5], ["N", "8c", 0.25, 0.25, 0.25], ["H", "32f", 0.3191, 0.3191, 0.3191], ["F", "24e", 0.2727, 0, 0]], "relaxed_in": "r²SCAN+U (U = 2.5 eV on Fe)", "starting_structure": "a calculated one from the Materials Project"}, "ground_state": {"method": "r²SCAN+U", "program": "dft", "energy_above_hull_meV_per_atom": 5, "magnetic_order": "antiferromagnetic"}, "notes_on_the_results": {"notes": ["All of one atom's couplings add up to: Fe +0.29 meV. In such a sum each counts as positive where it favours this order. In the model, parallel spins lie 0.62 meV per spin above this order, with the structure held.", "Cooled in UppASD, the model ends in another collinear order, 0.01 meV per spin below this order. That gain is 4.5% of the cooled state's energy. In that state the Fe–Fe pairs at 6.03 Å that are opposed in this order have a mean cosine of −0.50, and the Fe–Fe pairs at 6.03 Å that are parallel in this order have a mean cosine of 0.00.", "In a classical Monte Carlo (UppASD) the cooled state orders at 0.42 K, against 1.2 K in mean field. Since that state isn't the collinear order that was calculated, neither of its temperatures is given as a value."]}, "run_times": {"this_property": ["r²SCAN+U single point, 4 runs (36 atoms, spin-polarised): from 12 s to 17 s (both of those: 36 k-points) on 4 vCPUs (AMD EPYC), summing to 58 s.", "UppASD, classical Heisenberg Monte Carlo temperature scan with the model's ground state (2 spins and 18 couplings per cell, supercells of some thousands of spins): 26 s on 16 vCPUs (AMD EPYC).", "Together these used 11 vCPU-minutes."]}}